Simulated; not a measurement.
{"step": "Al(CH3CH(CH2)CH3)3* + ScCl3* → Al(CH3CH(CH2)CH3)3Cl* + ScCl2*", "abbreviations": {"CH3CH(CH2)CH3": "isobutyl, C4H9"}, "face": "Al₃Sc(111)", "about": "Part of a network of reactions for the thermal atomic layer deposition of Al3Sc on itself. The slab was cut from the crystal at rev-vdW-DF2's lattice (a = 4.094 Å), and is 7.3 Å thick, with its lowest 50% of atoms held and Al and Sc outermost. In rev-vdW-DF2 it had the lowest surface energy of 9 endings of 5 low-index faces that aren't polar, each in its smallest cell, at chemical potentials midway between those of the film's equilibria with its two neighbouring solids. In rev-vdW-DF2's tests of this slab with Cl, CO and an adatom, a finer k-mesh than the energies' moved an energy of adsorption by up to 0.03 eV (2.3%), a wider cell (where the site was the same) by 0.04 eV (2.8%), and more held layers by 0.11 eV (7.6%), where the percentages are of those energies' mean size.", "method": "Plane-wave PAW DFT in our DFT code. rev-vdW-DF2 made the structures and vibrations, from starts that learned potentials proposed, and r²SCAN+rVV10, optB88-vdW and RPBE are single points on those structures. optB88-vdW is close kin to rev-vdW-DF2, so their agreement shows little, and RPBE has no dispersion, so it binds large fragments too weakly. A star marks what is adsorbed. Each fragment is alone in its cell on a clean face, where a film that grows is crowded and rough. Energies are electronic, with no zero-point energy unless they say so. The slab is Al84Sc28, with its lowest 56 atoms held, in a cell of 2.03 nm² by 27.5 Å, with a dipole correction. Its k-mesh is 2×2 shifted for structures and 2×2 shifted for energies, which are extrapolated from a Gaussian smearing of 0.2 eV. Each energy had a search for lower electronic states. rev-vdW-DF2's also tested for a magnet, and the other methods have spin only where it found one. Wavenumbers are with the slab held still, so by the reduced mass the stretch of a bond to one of its atoms is too low, by up to about half where that atom is much the lighter. Reactants and products are each at their lowest found, and apart, from runs that aren't among those timed here. For a metal complex that any cycle doses, a whole silane, H2, O2, O3 and N2O, that is only among the forms in which it lands from the gas. Atoms count as bonded within 1.22 times the sum of their covalent radii plus 0.1 Å, and hollows of different stacking aren't told apart.", "search": "The learned potential PET-MAD began 18 scans and 40 guesses with the bonds half made, and refined the lowest. Another learned potential climbed from 32 copies of the lowest tops. DFT tried 3 of the lowest paths, and a lower one may exist. Moves between sites and conformers are taken to be faster than the step. One calculator jumped between all these structures, which is the likely cause of any warning on its trajectory's energy.", "known_errors": ["Against 15 barriers of small molecules on Ru, Rh, Ir and NiAl, derived from measurements (three are those of functionals that match molecular beams, one of them RPBE), the mean absolute error was 0.41 eV (46% of the mean size) in rev-vdW-DF2, 0.50 (55%) in r²SCAN+rVV10, 0.35 (39%) in optB88-vdW and 0.16 (18%) in RPBE. On average rev-vdW-DF2 put the 7 from the gas 0.56 eV (77%) too low, the 5 splittings on the surface 0.29 eV (31%) too low and the 3 recombinations 0.28 eV (22%) too high. In rev-vdW-DF2, 29 differences between them of over 0.2 eV (0.87 on average) were 58% off, and 86% had the right sign. So rev-vdW-DF2 missed our pass mark (0.2 eV and 25%, with differences under 50% off and 85% right in sign). RPBE met it. Trends between faces are barely tested. No measured case had a halogen, a precursor or a large ligand, or was on Mo or a silicide.", "In all 26 whole reactions that were checked against tabulated enthalpies (of metal halides, carbonyls and RuO₄), all four methods put the way from the gaseous precursor to the film too far uphill, by a mean 1.6 to 1.9 eV a molecule (47% to 57% of the mean size). Their spread doesn't show this error, and how it's shared among the steps is unknown.", "A random 162 steps were searched again on PET-MAD alone, about three times as hard and from another seed. In rev-vdW-DF2 its top was over 0.1 eV lower (about 14% of a typical barrier) in 24, and that much higher in 11. Only 10 of the lower ones were converged saddles that lead to the products, and those were at most 0.5 eV lower.", "As a test of the program alone, VASP made r²SCAN+rVV10 single points on the same structures for 1099 steps of smaller fragments without spin. Its barriers differed from our DFT code's by a mean 0.004 eV (0.6% of their mean size), and by at most 0.03."], "outcome": "On the lowest proposed path DFT couldn't converge this step's saddle, so the barrier is only an estimate, which may be too high or too low. The top is no stationary point: DFT relaxed it with its reacting coordinates held where PET-MAD's path was highest, and with springs on any other bond within the adsorbate that was about to part. Its distances from the slab were held too, as a first relaxation slid away from that point or was otherwise unsound. ", "reaction_energy_eV": {"rev-vdW-DF2": 1.07, "r²SCAN+rVV10": 1.12, "optB88-vdW": 0.98, "RPBE": 0.84, "range": "0.28 eV, 28% of their mean size (0.14 eV without RPBE)", "signs": "agree"}, "in_rev-vdW-DF2": {"apart": {"Al(CH3CH(CH2)CH3)3*": "Al to 1 Al and 1 Sc; C to 1 Sc; H to 1 Sc", "ScCl3*": "Sc to 3 Al; Cl to 1 Sc (×3)", "Al(CH3CH(CH2)CH3)3Cl*": "Cl to 1 Sc", "ScCl2*": "Sc to 3 Al and 2 Sc; Cl to 1 Sc (×2)"}, "at_the_top": {"bonds_to_the_slab_Å": {"H27–Sc(s)": [2.28], "Sc41–Al(s)": [2.74, 2.94, 2.98], "Sc41–Sc(s)": [3.61, 3.7], "Cl42–Sc(s)": [2.65], "Cl43–Sc(s)": [2.62], "Cl44–Al(s)": [2.62], "Cl44–Sc(s)": [2.65]}, "own_bonds_Å": {"Al1–C2": 2.01, "C2–C5": 1.54, "C5–C7": 1.54, "C5–C11": 1.53, "Al1–C15": 2.02, "C15–C18": 1.55, "C18–C20": 1.53, "C18–C24": 1.53, "Al1–C28": 2.01, "C28–C31": 1.54, "C31–C33": 1.53, "C31–C37": 1.53, "C7–Sc41": 2.59, "Sc41–Cl42": 2.46, "Sc41–Cl43": 2.47, "Al1–Cl44": 2.4}, "bader_charge_e": -0.86, "bader_charges_e": {"Al1": 2.26, "C2": -0.62, "C5": 0.1, "C7": -0.09, "C11": 0.02, "C15": -0.65, "C18": 0.09, "C20": 0.02, "C24": -0.0, "C28": -0.66, "C31": 0.09, "C33": 0.02, "C37": 0.03, "Sc41": 1.53, "Cl42": -0.73, "Cl43": -0.73, "Cl44": -0.88}, "work_function_eV": {"clean": 4.43, "with_it": 4.32}, "d_band_centre_of_the_bonded_atoms_when_clean_eV": 1.96, "largest_move_of_a_slab_atom_Å": 0.33}}, "notes": ["Whatever has over nine atoms other than H is in a wider cell than the rest. Each energy is taken against its own cell's clean slab.", "In RPBE the top lies below the reactants or the products, so the barrier is only the rise to the higher of those."], "run_times": ["a search for a fragment's poses with the learned potential PET-MAD (152 atoms): 2,147 s on 16 vCPUs (Intel Xeon).", "a search for a step's saddles with the learned potential PET-MAD (156 atoms): 3,668 s on 16 vCPUs (AMD EPYC).", "rev-vdW-DF2 search for a saddle and its ends in our DFT code, with the learned potential PET-MAD choosing the steps (156 atoms): 4,420 s on 16 vCPUs (AMD EPYC).", "rev-vdW-DF2 relaxation of a slab in our DFT code (112 atoms): 53 s on 16 vCPUs (AMD EPYC).", "rev-vdW-DF2 single point on a slab in our DFT code, with a search for lower electronic states, 3 runs (112 to 156 atoms): 47 to 405 s each on 16 vCPUs (AMD EPYC, Intel Xeon).", "r²SCAN+rVV10 single point on a slab in our DFT code, with a search for lower electronic states, 2 runs (112 to 156 atoms): 153 to 553 s each on 16 vCPUs (AMD EPYC, Intel Xeon).", "optB88-vdW single point on a slab in our DFT code, with a search for lower electronic states, 2 runs (112 to 156 atoms): 37 to 73 s each on 16 vCPUs (AMD EPYC, Intel Xeon).", "RPBE single point on a slab in our DFT code, with a search for lower electronic states, 2 runs (112 to 156 atoms): 37 to 59 s each on 16 vCPUs (AMD EPYC).", "searches for saddles and their ends with a learned potential, and not DFT (156 atoms): 37 s on one shared H100.", "rev-vdW-DF2 relaxation of a held top in our DFT code, with the learned potential PET-MAD choosing the steps (156 atoms): 198 s on 16 vCPUs (Intel Xeon).", "rev-vdW-DF2 force constants of an adsorbate by finite differences in our DFT code, 8 runs (156 atoms): 734 to 2,910 s each on 16 vCPUs (AMD EPYC, Intel Xeon)."]}